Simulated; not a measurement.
{"formula": "Y5GeSe5", "space_group": "C2/m", "property": "plasma frequency and Fermi velocity", "method": {"name": "r²SCAN+rVV10", "program": "The DFT code and BoltzTraP2 26.3.1", "known_error": "In our tests on 28 metals, its plasma frequencies missed the measured ones by 13% in the median and were mostly too high, most of all in the magnets Fe and FeSn, at 1.7 and 2.6 times the measured."}, "notes": ["BoltzTraP2 interpolated the bands from 1513 irreducible k-points. The sums over the Fermi surface are at 300 K, without spin–orbit coupling. The plasma frequency is Drude's, unscreened. All electrons are taken to have one mean free path λ, which isn't calculated. Correlations that make electrons heavier are left out."], "structure": {"cell": {"a": 12.917, "b": 5.745, "c": 8.133, "beta": 108.43}, "sites": [["Y", "2a", 0, 0, 0], ["Y", "4i", 0.3376, 0, 0.6692], ["Y", "4i", 0.3407, 0, 0.1708], ["Ge", "2b", 0, 0.5, 0], ["Se", "2d", 0, 0.5, 0.5], ["Se", "4i", 0.1701, 0, 0.3344], ["Se", "4i", 0.1696, 0, 0.8358]], "relaxed_in": "r²SCAN+rVV10", "starting_structure": "a calculated one from the Alexandria database"}, "values": {"plasma_frequency_eV": 2.85, "rms_fermi_velocity_1e5_m_per_s": 6.38, "resistivity_times_mean_free_path_1e-16_ohm_m2": 39.2, "lowest_plasma_frequency_eV": 2.59, "highest_plasma_frequency_eV": 3.2, "resistivity_times_mean_free_path_along_best_axis_1e-16_ohm_m2": 31.7, "resistivity_times_mean_free_path_along_worst_axis_1e-16_ohm_m2": 47.5}, "ground_state": {"method": "r²SCAN+rVV10", "program": "dft", "energy_above_hull_meV_per_atom": 0, "magnetic_order": "none"}, "notes_on_the_results": {"notes": ["The plasma frequency is 3.20 eV along b, 2.73 at 21° from [101] and 2.59 at 5° from [10−1], with a root mean square of 2.85. On their own k-mesh, these sums have 0.20 states per eV and atom at the Fermi level.", "The resistivity times λ is 31.7 × 10⁻¹⁶ Ω m² along b, 41.9 at 11° from [101] and 47.5 at 15° from [10−1], with a harmonic mean of 39.2."]}, "run_times": {"this_property": ["r²SCAN+rVV10 single point with band energies, 7 runs (11 atoms, 200 k-points): from 12 s (bands at 85 k-points) to 50 s (bands at 1,513 k-points) on 16 vCPUs (AMD EPYC), summing to 3.1 min.", "BoltzTraP2, band interpolation and Boltzmann transport, 4 runs (11 atoms, 3 bands): from 3 s (85 irreducible k-points) to 11 s (1,513 irreducible k-points) on 4 vCPUs, summing to 20 s.", "Together these used 51 vCPU-minutes."]}}